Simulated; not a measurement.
{"material": "amorphous Mg₀.₇Si₀.₃O₀.₉₅N₀.₂₄ on GaN", "family": "amorphous insulators on GaN and silicon carbide", "design": {"channel": "GaN", "host": "Mg", "guest": "Si", "share": 0.3, "nitrogen": 0.2}, "what": "one cell of amorphous Mg₀.₇Si₀.₃O₀.₉₅N₀.₂₄", "formula": "Mg42N14O57Si18", "method": "Quenched from the melt with the learned potential PET-MAD, which also gave the vibrations, and relaxed with its cell in r²SCAN (our DFT code). The gap with vibrations is from one snapshot, so its difference from the gap at rest is noisy. A gap is at Γ. It passes over one filled level for every 20 anions, and up to as many empty ones that are spread over fewer than ten atoms. The optical permittivity is from r²SCAN in VASP.", "check_against_measurements": {"summary": "Barriers for holes were compared with 18 photoemission values from three groups, mostly of simple oxides on GaN. A change of insulator within one group's values was 0.63 eV off, against 1.03 eV for predicting no change, but among the metal oxides alone it was hardly better than predicting no change. Barriers for electrons failed the same check (1.6 eV off, no better than no change), and oxynitrides, the interface's own dipole and the other properties are unchecked.", "properties": {"barrier for holes": {"bar": "missed, with an error in a change of 0.63 eV, where 0.5 was allowed and predicting no change gives 1.03", "least_change_taken_as_resolved": "0.65 eV"}}, "failed": {"barrier for electrons": "an error in a change of 1.63 eV, against a bar of 0.50 and 1.60 for predicting no change"}}, "known_limit": "Against 12 measured cases on GaN and SiC, ten of this method's conduction edges were within about 0.8 eV, as often high as low. MgO's was about 3 eV too low, and that of an oxide of Al and Ti 1.5 eV too high. So a change in the barrier for electrons between insulators was no better than predicting none.", "caveats": ["By our own rule, a cell is partly crystallised if its cations' strongest Bragg peak is over half a perfect crystal's. Glassy ones have 0.15 to 0.4 of it, and some lie between.", "The hybrid's gaps of these glasses can miss those of real films by about 2 eV either way. Silica's is 9.9 eV against a measured 8.9 (Afanas'ev and Stesmans, 2000), and MgO's barriers on GaN are 2.3 eV for holes and 0.1 for electrons, against a measured 1.2 and 2.8 (Supardan and colleagues, 2019)."], "quench_ps": 14.1, "partly_crystallised": false, "density_g_cm3": 2.837, "optical_permittivity_zz": 2.909, "gap_ev": {"r2scan": 3.342, "hse06": 4.234, "dielectric_dependent_pbe0": 5.78, "dielectric_dependent_pbe0_with_vibrations": 5.421}, "cations": {"Mg": {"anions_around": 4.619, "median_bond_angstrom": 2.059}, "Si": {"anions_around": 4.0, "median_bond_angstrom": 1.655}}, "largest_force_left_ev_angstrom": 0.043, "structure_from_learned_potential": {"lattice_angstrom": [[11.567, 0.0, 0.0], [0.0, 11.567, 0.0], [0.0, 0.0, 11.567]], "sites_fractional": [["O", 0.2051, 0.4565, 0.1516], ["Si", 0.8422, 0.4309, 0.4812], ["O", 0.7318, 0.4569, 0.5635], ["O", 0.1663, 0.1944, 0.0818], ["Si", 0.1418, 0.7454, 0.1974], ["N", 0.7694, 0.732, 0.8591], ["Mg", 0.3365, 0.6242, 0.169], ["N", 0.5745, 0.9466, 0.1839], ["Mg", 0.1069, 0.4293, 0.8172], ["O", 0.5865, 0.5882, 0.8015], ["O", 0.0389, 0.8361, 0.6678], ["Si", 0.6298, 0.7564, 0.455], ["O", 0.0255, 0.1145, 0.3204], ["N", 0.3718, 0.1786, 0.9092], ["Mg", 0.4431, 0.2892, 0.3943], ["Si", 0.8587, 0.258, 0.1032], ["N", 0.9445, 0.7854, 0.0184], ["O", 0.6031, 0.3433, 0.3333], ["O", 0.4504, 0.268, 0.1103], ["Mg", 0.7373, 0.0896, 0.9322], ["O", 0.7373, 0.3272, 0.0793], ["Mg", 0.5575, 0.1842, 0.6836], ["N", 0.191, 0.0451, 0.7025], ["Si", 0.0117, 0.5768, 0.6163], ["O", 0.6043, 0.8848, 0.5058], ["O", 0.1916, 0.4608, 0.3893], ["Si", 0.5012, 0.8424, 0.253], ["Mg", 0.3084, 0.7697, 0.4364], ["Mg", 0.8008, 0.9161, 0.4799], ["O", 0.9438, 0.3589, 0.1445], ["O", 0.8206, 0.1872, 0.2201], ["Mg", 0.2778, 0.2719, 0.7966], ["Si", 0.091, 0.164, 0.6847], ["Mg", 0.0366, 0.4922, 0.1042], ["Mg", 0.2699, 0.0498, 0.0194], ["Si", 0.4215, 0.398, 0.6269], ["O", 0.1215, 0.8829, 0.2116], ["O", 0.739, 0.9264, 0.9996], ["Mg", 0.1861, 0.1702, 0.2468], ["Mg", 0.2368, 0.5601, 0.9643], ["O", 0.0592, 0.5461, 0.9384], ["Mg", 0.0182, 0.9384, 0.0831], ["Mg", 0.6182, 0.9402, 0.6786], ["Mg", 0.3619, 0.0373, 0.7971], ["O", 0.9623, 0.4587, 0.5507], ["Mg", 0.0937, 0.7227, 0.9239], ["O", 0.5626, 0.7944, 0.7343], ["O", 0.2013, 0.7111, 0.0717], ["N", 0.4032, 0.8914, 0.3553], ["Mg", 0.7938, 0.4665, 0.1937], ["O", 0.785, 0.9234, 0.6416], ["N", 0.381, 0.5208, 0.7039], ["O", 0.8689, 0.5685, 0.0765], ["O", 0.4444, 0.7497, 0.1619], ["Mg", 0.5456, 0.9348, 0.0061], ["N", 0.3264, 0.288, 0.6237], ["Mg", 0.22, 0.8513, 0.6701], ["Si", 0.8327, 0.8422, 0.933], ["Mg", 0.5457, 0.6479, 0.071], ["Si", 0.6251, 0.7203, 0.837], ["Mg", 0.0477, 0.9714, 0.7904], ["Mg", 0.6745, 0.4543, 0.7301], ["Mg", 0.8765, 0.6786, 0.365], ["O", 0.8877, 0.1726, 0.9971], ["O", 0.6692, 0.0905, 0.7784], ["Si", 0.9073, 0.6937, 0.1293], ["Mg", 0.9671, 0.176, 0.4845], ["O", 0.6342, 0.5053, 0.0928], ["O", 0.3984, 0.5896, 0.0043], ["O", 0.9583, 0.1131, 0.6545], ["O", 0.8061, 0.7425, 0.2122], ["Si", 0.4933, 0.2276, 0.9737], ["Mg", 0.8765, 0.5819, 0.8918], ["O", 0.967, 0.8922, 0.4427], ["O", 0.7632, 0.4533, 0.8836], ["O", 0.2315, 0.6934, 0.2973], ["Si", 0.2699, 0.4253, 0.2774], ["Mg", 0.5076, 0.11, 0.175], ["Mg", 0.1059, 0.5977, 0.3708], ["Si", 0.8925, 0.0813, 0.2808], ["O", 0.2671, 0.4093, 0.9019], ["O", 0.4499, 0.0446, 0.6434], ["N", 0.0151, 0.6708, 0.4995], ["Si", 0.6724, 0.4126, 0.9829], ["Mg", 0.2842, 0.1234, 0.5679], ["O", 0.8538, 0.2956, 0.4502], ["O", 0.5658, 0.6462, 0.5119], ["Mg", 0.5297, 0.0297, 0.4866], ["O", 0.8188, 0.0676, 0.3991], ["Mg", 0.7919, 0.0884, 0.6633], ["O", 0.3956, 0.4896, 0.2566], ["O", 0.2439, 0.0672, 0.3955], ["Mg", 0.5988, 0.4836, 0.4555], ["Si", 0.2627, 0.6116, 0.7008], ["O", 0.592, 0.753, 0.3192], ["O", 0.1148, 0.2222, 0.5532], ["Mg", 0.4433, 0.483, 0.8683], ["N", 0.0222, 0.6577, 0.22], ["Mg", 0.5266, 0.3988, 0.1888], ["O", 0.1064, 0.0022, 0.9548], ["N", 0.24, 0.7017, 0.8201], ["Mg", 0.74, 0.8955, 0.171], ["O", 0.3808, 0.9342, 0.9364], ["O", 0.5555, 0.764, 0.953], ["Mg", 0.4829, 0.6619, 0.6556], ["Si", 0.0435, 0.8116, 0.5276], ["O", 0.5458, 0.3551, 0.6835], ["N", 0.0959, 0.255, 0.7987], ["O", 0.5828, 0.1198, 0.0107], ["O", 0.331, 0.0562, 0.1871], ["N", 0.1439, 0.5272, 0.6625], ["O", 0.8262, 0.508, 0.3601], ["O", 0.7684, 0.7483, 0.4641], ["O", 0.1739, 0.8557, 0.4918], ["Mg", 0.0595, 0.1715, 0.9524], ["Mg", 0.2828, 0.3084, 0.0427], ["O", 0.3123, 0.7124, 0.6018], ["Mg", 0.3677, 0.7649, 0.9394], ["Mg", 0.8661, 0.7938, 0.7118], ["O", 0.4473, 0.4279, 0.4912], ["Mg", 0.1849, 0.3804, 0.5489], ["O", 0.2954, 0.29, 0.2979], ["O", 0.4631, 0.1193, 0.3579], ["O", 0.928, 0.6201, 0.7211], ["Mg", 0.1073, 0.9612, 0.3671], ["O", 0.6504, 0.1406, 0.5447], ["O", 0.8992, 0.9233, 0.842], ["Si", 0.3569, 0.0244, 0.3219], ["N", 0.5563, 0.3517, 0.9246], ["Mg", 0.7109, 0.2179, 0.4065], ["O", 0.8909, 0.9757, 0.1925]]}, "structure_after_r2scan": {"lattice_angstrom": [[11.689, 0.107, -0.155], [0.107, 11.605, -0.042], [-0.155, -0.042, 11.372]], "sites_fractional": [["O", 0.2045, 0.4591, 0.1472], ["Si", 0.8416, 0.4321, 0.4824], ["O", 0.7322, 0.4602, 0.5631], ["O", 0.1664, 0.1959, 0.0805], ["Si", 0.142, 0.7455, 0.198], ["N", 0.7687, 0.7328, 0.8535], ["Mg", 0.3412, 0.6317, 0.1764], ["N", 0.578, 0.9462, 0.1906], ["Mg", 0.1117, 0.4308, 0.8175], ["O", 0.5852, 0.5912, 0.8008], ["O", 0.0382, 0.838, 0.6697], ["Si", 0.6303, 0.751, 0.4566], ["O", 0.0235, 0.1145, 0.3205], ["N", 0.3732, 0.1776, 0.9098], ["Mg", 0.4405, 0.2886, 0.3942], ["Si", 0.8609, 0.259, 0.1017], ["N", 0.9448, 0.783, 0.0161], ["O", 0.5996, 0.3411, 0.3375], ["O", 0.453, 0.2672, 0.1129], ["Mg", 0.7373, 0.0869, 0.9356], ["O", 0.7402, 0.3295, 0.078], ["Mg", 0.559, 0.184, 0.6798], ["N", 0.1933, 0.045, 0.7025], ["Si", 0.0147, 0.5774, 0.6179], ["O", 0.6056, 0.8813, 0.5037], ["O", 0.191, 0.4602, 0.3869], ["Si", 0.5018, 0.8446, 0.2554], ["Mg", 0.3098, 0.7763, 0.4401], ["Mg", 0.7978, 0.9146, 0.4745], ["O", 0.947, 0.3573, 0.1435], ["O", 0.8224, 0.1894, 0.2184], ["Mg", 0.2807, 0.2731, 0.7951], ["Si", 0.0947, 0.1635, 0.6856], ["Mg", 0.0354, 0.4908, 0.1049], ["Mg", 0.2677, 0.0487, 0.0143], ["Si", 0.4198, 0.3989, 0.625], ["O", 0.1203, 0.8827, 0.2105], ["O", 0.7374, 0.924, 0.9981], ["Mg", 0.1813, 0.1734, 0.2481], ["Mg", 0.2362, 0.553, 0.9809], ["O", 0.0604, 0.5428, 0.94], ["Mg", 0.0166, 0.9384, 0.0771], ["Mg", 0.6221, 0.9399, 0.6787], ["Mg", 0.366, 0.0372, 0.7951], ["O", 0.9607, 0.4604, 0.5547], ["Mg", 0.0903, 0.714, 0.9165], ["O", 0.5604, 0.7985, 0.7348], ["O", 0.2016, 0.7103, 0.0726], ["N", 0.405, 0.8942, 0.3579], ["Mg", 0.7958, 0.4696, 0.1906], ["O", 0.7865, 0.9231, 0.6387], ["N", 0.382, 0.5203, 0.705], ["O", 0.8707, 0.5695, 0.0758], ["O", 0.4398, 0.76, 0.1567], ["Mg", 0.544, 0.9328, 0.007], ["N", 0.3277, 0.2883, 0.6207], ["Mg", 0.219, 0.8493, 0.6793], ["Si", 0.8318, 0.8417, 0.9305], ["Mg", 0.5469, 0.6509, 0.0764], ["Si", 0.6249, 0.7219, 0.8374], ["Mg", 0.04, 0.9752, 0.7851], ["Mg", 0.6706, 0.4574, 0.7272], ["Mg", 0.8781, 0.677, 0.3669], ["O", 0.8878, 0.1726, 0.9942], ["O", 0.6718, 0.0908, 0.7779], ["Si", 0.9096, 0.6947, 0.129], ["Mg", 0.9649, 0.1755, 0.4856], ["O", 0.6347, 0.5061, 0.0942], ["O", 0.3994, 0.5904, 0.0108], ["O", 0.9621, 0.11, 0.6591], ["O", 0.8088, 0.7434, 0.212], ["Si", 0.4942, 0.2269, 0.9749], ["Mg", 0.8736, 0.5799, 0.8908], ["O", 0.9643, 0.8907, 0.4391], ["O", 0.759, 0.4529, 0.8826], ["O", 0.2339, 0.6957, 0.3013], ["Si", 0.2701, 0.4271, 0.2751], ["Mg", 0.5077, 0.1094, 0.1779], ["Mg", 0.1109, 0.6014, 0.3742], ["Si", 0.8922, 0.0812, 0.279], ["O", 0.2717, 0.4097, 0.9033], ["O", 0.4516, 0.0456, 0.6413], ["N", 0.0155, 0.6718, 0.5013], ["Si", 0.6701, 0.4129, 0.9816], ["Mg", 0.2845, 0.1228, 0.5663], ["O", 0.8509, 0.2957, 0.4547], ["O", 0.5678, 0.6444, 0.5169], ["Mg", 0.5281, 0.0256, 0.4831], ["O", 0.8206, 0.0682, 0.3983], ["Mg", 0.7938, 0.0861, 0.6636], ["O", 0.3941, 0.4896, 0.2565], ["O", 0.2419, 0.067, 0.3903], ["Mg", 0.5927, 0.4801, 0.4587], ["Si", 0.2639, 0.6109, 0.7017], ["O", 0.5862, 0.7437, 0.3187], ["O", 0.1129, 0.2209, 0.5518], ["Mg", 0.4379, 0.4836, 0.8741], ["N", 0.0258, 0.659, 0.2202], ["Mg", 0.5267, 0.3999, 0.189], ["O", 0.1038, 0.004, 0.9513], ["N", 0.2389, 0.7014, 0.8209], ["Mg", 0.742, 0.8959, 0.1706], ["O", 0.3804, 0.932, 0.9343], ["O", 0.56, 0.7632, 0.957], ["Mg", 0.4807, 0.6621, 0.6585], ["Si", 0.0431, 0.8127, 0.5276], ["O", 0.548, 0.3549, 0.6753], ["N", 0.1006, 0.2578, 0.7985], ["O", 0.584, 0.1185, 0.0125], ["O", 0.3327, 0.0535, 0.181], ["N", 0.1473, 0.5264, 0.6609], ["O", 0.8297, 0.5074, 0.3588], ["O", 0.768, 0.7441, 0.4655], ["O", 0.1712, 0.856, 0.4935], ["Mg", 0.0581, 0.1741, 0.9506], ["Mg", 0.285, 0.3023, 0.0429], ["O", 0.3129, 0.7123, 0.6034], ["Mg", 0.3615, 0.7642, 0.9489], ["Mg", 0.8664, 0.7919, 0.7077], ["O", 0.4401, 0.4314, 0.4877], ["Mg", 0.1836, 0.3783, 0.5471], ["O", 0.2946, 0.2912, 0.2928], ["O", 0.4578, 0.1205, 0.3575], ["O", 0.9365, 0.6235, 0.7261], ["Mg", 0.1055, 0.9617, 0.3665], ["O", 0.6502, 0.1355, 0.5415], ["O", 0.8965, 0.9254, 0.8434], ["Si", 0.355, 0.025, 0.3188], ["N", 0.5537, 0.3509, 0.9259], ["Mg", 0.7096, 0.2176, 0.4077], ["O", 0.8909, 0.9765, 0.188]]}, "run_times": ["r²SCAN and HSE06 on the channel's crystal in our DFT code (4 atoms): 11 s on 16 vCPUs (Intel Xeon).", "melt, quench and vibrations of the glass with PET-MAD, 6 runs (131 atoms): 1,173 to 3,138 s each on 4 vCPUs (AMD EPYC, Intel Xeon).", "r²SCAN relaxation of the glass in our DFT code, 6 runs (131 atoms): 105 to 505 s each on 16 vCPUs (AMD EPYC, Intel Xeon).", "levels of the glass in our DFT code, once with HSE06 and twice with dielectric-dependent PBE0, 6 runs (131 atoms): 278 to 562 s each on 16 vCPUs (AMD EPYC, Intel Xeon).", "melt and quench of the insulator on the channel with PET-MAD, 10 runs (314 atoms): 866 to 1,285 s each on 16 vCPUs (AMD EPYC, Intel Xeon).", "r²SCAN relaxation of the stack in our DFT code, 10 runs (404 atoms): 358 to 999 s each on 16 vCPUs (AMD EPYC, Intel Xeon)."]}